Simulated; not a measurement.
{"formula": "UO3", "space_group": "P2_1/m", "property": "relaxed structure and ground state", "method": {"name": "r²SCANh", "program": "dft", "in_general": "The crystal is relaxed with density functional theory in a plane-wave PAW code, using r²SCANh, a hybrid of r²SCAN with a tenth of exact exchange, with spin. DFT starts from a learned potential's guess (PET-MAD or PET-OMat) where that lies near the starting structure, and from the starting structure too where the guess goes far. A few collinear magnetic orders are tried wherever a moment survives, and the relaxation keeps the starting symmetry unless such an order lowers it. All this is at 0 K, for perfectly ordered crystals, without zero-point energy, spin–orbit coupling, a Hubbard U or long-range dispersion forces. Here r²SCAN relaxes each crystal first and searches its magnetic orders. r²SCANh then relaxes it again on a coarser k-mesh, and its energy is corrected to the usual mesh by the change that r²SCAN shows between the two. That leaves an error of about 2 meV per atom in an insulator, and up to 20 in a metal. Where both functionals give a crystal no moments and a gap of over 0.15 eV, and r²SCAN shows that the coarser mesh displaces its structure, that is corrected in the same way.", "caveats": ["Elemental U has several states of the f electrons in r²SCANh, and we haven't checked that the lowest is found. So a formation energy is less sure than usual."]}, "notes": ["Uranium has no stable isotope, so this crystal is radioactive.", "Elemental U has several states of the f electrons in r²SCANh, and we haven't checked that the lowest is found. So a formation energy is less sure than usual."], "structure": {"cell": {"a": 4.098, "b": 14.126, "c": 10.611, "beta": 92.24}, "sites": [["U", "2a", 0, 0, 0], ["U", "2e", 0.0552, 0.25, 0.3098], ["U", "2e", 0.2233, 0.25, 0.8089], ["U", "4f", 0.4511, 0.5197, 0.6946], ["O", "2d", 0.5, 0, 0.5], ["O", "2e", 0.0392, 0.25, 0.1443], ["O", "2e", 0.0807, 0.25, 0.4742], ["O", "2e", 0.5405, 0.25, 0.9246], ["O", "2e", 0.8744, 0.25, 0.7078], ["O", "4f", 0.0038, 0.1155, 0.9293], ["O", "4f", 0.045, 0.0488, 0.2683], ["O", "4f", 0.3965, 0.1153, 0.7152], ["O", "4f", 0.4475, 0.6601, 0.678], ["O", "4f", 0.4762, 0.529, 0.8926]], "relaxed_in": "r²SCANh", "starting_structure": "a calculated one from the Materials Project", "before_relaxation": {"space_group": "P2_1", "cell": {"a": 4.075, "b": 14.51, "c": 10.486, "beta": 97.48}, "sites": [["U", "2a", 0.0026, 0, 0.0014], ["U", "2a", 0.1602, 0.2358, 0.343], ["U", "2a", 0.2017, 0.252, 0.8015], ["U", "2a", 0.3447, 0.516, 0.6656], ["U", "2a", 0.3854, 0.9759, 0.6992], ["O", "2a", 0.0043, 0.3843, 0.9243], ["O", "2a", 0.0177, 0.1187, 0.939], ["O", "2a", 0.0927, 0.455, 0.2278], ["O", "2a", 0.0971, 0.2404, 0.1706], ["O", "2a", 0.1527, 0.0534, 0.3279], ["O", "2a", 0.1982, 0.7441, 0.2976], ["O", "2a", 0.2248, 0.2359, 0.516], ["O", "2a", 0.2964, 0.496, 0.472], ["O", "2a", 0.3094, 0.3791, 0.7009], ["O", "2a", 0.3385, 0.6628, 0.6505], ["O", "2a", 0.3519, 0.1046, 0.7177], ["O", "2a", 0.3561, 0.8448, 0.6577], ["O", "2a", 0.4229, 0.5304, 0.8604], ["O", "2a", 0.4525, 0.7546, 0.0733], ["O", "2a", 0.4613, 0.9755, 0.9102]]}}, "values": {"volume_Å3_per_atom": 15.34, "density_g_per_cm3": 7.74, "formation_energy_eV_per_atom": -3.252, "band_gap_eV": 2.75, "least_direct_gap_eV": 2.75, "magnetic_order": "none"}, "notes_on_the_results": {"notes": ["Relaxed UO₃: space group P2_1/m, 40 atoms in the primitive cell, 15.34 Å³ per atom, 7.74 g/cm³", "The crystal began in space group P2_1 with 40 atoms in the primitive cell, and ended within 0.03 Å of this higher symmetry.", "Neighbours: U1 and U2 have 8 O (2 at 1.74 to 1.80, 4 at 2.33 to 2.43 and 2 at 2.88 to 2.93 Å, the nearest two 179 to 180° apart). U3 has 6 O (2 at 1.75, 2 at 2.27 and 2 at 2.48 Å, the nearest two 173° apart) [1 more O at 2.91 Å]. U4 has 6 O at 1.93 to 2.13 Å [UO₆ octahedron, uneven bonds, angles 78 to 110°]. O1 has 2 U at 2.10 Å (180° apart). O2, O3, O4 and O5 have 1 U at 1.74 to 1.75 Å. O6 and O8 have 2 U (1 at 1.80 to 1.93 and 1 at 2.27 to 2.48 Å) (156 to 157° apart). O7 has 4 U (2 at 2.13, 1 at 2.88 and 1 at 2.93 Å, the nearest two 149° apart). O9 has 3 U (1 at 1.99, 1 at 2.40 and 1 at 2.43 Å). O10 has 3 U (1 at 2.10, 1 at 2.33 and 1 at 2.43 Å). The shortest U–U distance is 3.80 Å.", "DFT ends in this structure both from the starting structure and from a learned potential's guess. Those two relaxations were in r²SCAN, from whose result r²SCANh went on.", "Formation energy: −3.252 eV per atom, from α-U (space group Cmcm) and O₂ molecules.", "Magnetism: no moments.", "r²SCAN had relaxed the crystal to 15.43 Å³ per atom.", "The first relaxation, in r²SCAN, raised the starting structure's symmetry, so r²SCANh began with the higher symmetry.", "Band gap (r²SCANh): 2.75 eV, direct, at Γ. The conduction bands are as low at the zone-boundary point k = (0, 0, 0.5), to within 0.01 eV. Spin–orbit coupling, which is left out, may narrow this gap, as it does those of UO₃'s forms by 0.4 to 1.0 eV (Wei et al., 2025). On this structure r²SCAN's gap is 1.80 eV, and direct. Here k is in the reciprocal axes of the conventional cell."]}, "run_times": {"this_calculation": ["The learned potential PET-OMat, first guess at the structure, which DFT may not use (40 atoms): 12 s on 4 vCPUs (Intel Xeon).", "r²SCAN single point, 3 runs (40 atoms): from 80 s (72 k-points) to 2.5 min (20 k-points, spin-polarised) on 16 vCPUs, summing to 5.3 min.", "r²SCAN single point (40 atoms, 10 k-points): 76 s on 4 vCPUs (AMD EPYC).", "r²SCAN relaxation, 4 runs (40 atoms): from 2.5 min (72 k-points, 2 steps) to 5.5 min (20 k-points, 10 steps) on 16 vCPUs, summing to 16 min.", "r²SCANh relaxation (40 atoms, 10 k-points, 8 steps): 31 min on 16 vCPUs (AMD EPYC).", "r²SCAN single point with band energies, 2 runs (40 atoms, 20 k-points): 43 s (bands at 10 k-points) and 3.3 min (bands at 44 k-points) on 16 vCPUs.", "r²SCANh single point with band energies (40 atoms, 20 k-points, bands at 4 k-points): 8.1 min on 32 vCPUs (AMD EPYC).", "Together these used 19 vCPU-hours."]}}